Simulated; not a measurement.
{"formula": "NaLiMgGe", "space_group": "F-43m", "property": "spin–orbit splittings at the band edges", "method": {"name": "r²SCAN with spin–orbit coupling", "program": "dft", "known_error": "In our tests on 11 semiconductors with no atom heavier than tellurium, r²SCAN's split-off energies were typically 5% under the measured ones (in Carrier and Wei, arXiv:cond-mat/0403409), while its gaps are usually too narrow, and its spin splittings have had only one test against measurement (Sakano et al., arXiv:1205.3005)."}, "notes": ["The bands, and so the gap, were made self-consistent with spin–orbit coupling, with no atom moved."], "caution": "The crystal's structure or ground state is in some doubt; see the notes after the results.", "values": {"r²SCAN_gap_without_the_coupling_eV": 0.27, "r²SCAN_gap_with_the_coupling_eV": 0.21, "valence_top_at": "Γ", "conduction_bottom_at": "X", "valence_split_off_energy_eV": 0.18, "valence_spin_splitting_meV": 0, "conduction_spin_splitting_meV": 0, "conduction_spin_splitting_coefficient_α_eV_Å": "under 0.05"}, "structure": {"cell": {"a": 6.66}, "sites": [["Na", "4a", 0, 0, 0], ["Li", "4c", 0.25, 0.25, 0.25], ["Mg", "4d", 0.75, 0.75, 0.75], ["Ge", "4b", 0.5, 0.5, 0.5]], "relaxed_in": "r²SCAN", "starting_structure": "a calculated one from the Alexandria database"}, "ground_state": {"method": "r²SCAN", "program": "dft", "energy_above_hull_meV_per_atom": 51, "magnetic_order": "none"}, "notes_on_the_results": {"notes": ["Without the coupling, the valence edge at Γ is a threefold level. With it, the edge there is fourfold, counting spins, and a twofold level lies 181 meV lower, which is the split-off energy.", "Without the coupling, the conduction edge isn't a threefold level that lies clear of the other bands, so it gets no split-off energy.", "Spins at the valence edge: the band's two branches lie within 1 meV of each other. At Γ the level is fourfold, or nearly, so no one linear coefficient describes it.", "Spins at the conduction edge: the band's two branches lie within 1 meV of each other. Near X they have no splitting that is linear in k, or one with a coefficient under 0.05 eV Å. The fit gives about 0.005, which is too small to be resolved here.", "The remaining notes are on the crystal's structure and ground state.", "In r²SCAN, a gap as narrow as this crystal's is often half the real one, or less."]}, "run_times": {"this_property": ["r²SCAN+SOC single point with band energies (4 atoms, 6×6×6 k-mesh, with a search for the band edges over many further k-points): 14 s on 4 vCPUs (Intel Xeon)."]}}